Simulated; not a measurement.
{"formula": "Ca2NiIrN2", "space_group": "P4_2/mnm", "property": "plasma frequency and Fermi velocity", "method": {"name": "r²SCAN", "program": "The DFT code and BoltzTraP2 26.3.1", "known_error": "In our tests on 28 metals, its plasma frequencies missed the measured ones by 13% in the median and were mostly too high, most of all in the magnets Fe and FeSn, at 1.7 and 2.6 times the measured."}, "notes": ["BoltzTraP2 interpolated the bands from 700 irreducible k-points. The sums over the Fermi surface are at 300 K, without spin–orbit coupling. The plasma frequency is Drude's, unscreened. All electrons are taken to have one mean free path λ, which isn't calculated. Correlations that make electrons heavier are left out."], "values": {"plasma_frequency_eV": 4.34, "rms_fermi_velocity_1e5_m_per_s": 5.6, "resistivity_times_mean_free_path_1e-16_ohm_m2": 15.2, "lowest_plasma_frequency_eV": 1.63, "highest_plasma_frequency_eV": 5.19, "resistivity_times_mean_free_path_along_best_axis_1e-16_ohm_m2": 10.7, "resistivity_times_mean_free_path_along_worst_axis_1e-16_ohm_m2": 97.4}, "structure": {"cell": {"a": 5.11, "c": 7.164}, "sites": [["Ca", "4d", 0, 0.5, 0.25], ["Ni", "2a", 0, 0, 0], ["Ir", "2b", 0, 0, 0.5], ["N", "4f", 0.2416, 0.2416, 0]], "relaxed_in": "r²SCAN", "starting_structure": "a calculated one, made by putting other elements into a structure from the Materials Project or the Crystallography Open Database and relaxing it with the learned potential PET-OMat"}, "ground_state": {"method": "r²SCAN", "program": "dft", "energy_above_hull_meV_per_atom": 0, "magnetic_order": "none"}, "notes_on_the_results": {"notes": ["The plasma frequency is 5.19 eV in the ab plane and 1.63 along c, with a root mean square of 4.34. On their own k-mesh, these sums have 0.36 states per eV and atom at the Fermi level.", "The resistivity times λ is 10.7 × 10⁻¹⁶ Ω m² in the ab plane and 97.4 along c, with a harmonic mean of 15.2."]}, "run_times": {"this_property": ["r²SCAN single point with band energies (12 atoms, 256 k-points, bands at 50 k-points): 22 s on 4 vCPUs (AMD EPYC).", "r²SCAN single point with band energies, 6 runs (12 atoms, 256 k-points): from 14 s (bands at 320 k-points) to 24 s (bands at 700 k-points) on 16 vCPUs (AMD EPYC), summing to 1.8 min.", "BoltzTraP2, band interpolation and Boltzmann transport, 4 runs (12 atoms, 5 bands): from 3 s (50 irreducible k-points) to 7 s (700 irreducible k-points) on 4 vCPUs (AMD EPYC), summing to 17 s.", "Together these used 31 vCPU-minutes."]}}